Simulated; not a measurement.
{"formula": "Ba2PF", "space_group": "P3m1", "property": "effective masses", "method": {"name": "r²SCAN+rVV10 without spin–orbit coupling or phonons, as the bare bands' conductivity masses, averaged over each edge's carriers at 300 K", "program": "The DFT code and BoltzTraP2 26.3.1", "known_error": "We have no test on bands as narrow as its holes', whose masses depend strongly on the functional, and whose real carriers often hop as small polarons, while in our tests the electrons' masses of 12 semiconductors were 8% off HSE06's."}, "notes": ["A carrier's mass is the harmonic mean over directions.", "The distance to the next band is the least at one k-point, among the states within 0.1 eV of the edge.", "Values are capped at 50 mₑ. A heavier mass is only rough, and the interpolation's noise can make it far too light.", "The remaining notes are on the crystal's structure and ground state.", "The gap in r²SCAN+rVV10 is typically 20 to 30% too narrow, by our tests."], "values": {"electron_mass_mₑ": 0.4, "electron_masses_by_direction_mₑ": {"in the ab plane": 0.38, "along c": 0.46}, "electron_density_of_states_mass_mₑ": 0.38, "effective_density_of_conduction_states_at_300_K_per_cm3": 5.9e+18, "conduction_bottom_at": "Γ", "distance_to_the_next_conduction_band_eV": 2.16, "hole_mass_mₑ": 5.4, "hole_masses_by_direction_mₑ": {"in the ab plane": 3.6, "along c": "over 50"}, "hole_density_of_states_mass_mₑ": 16, "effective_density_of_valence_states_at_300_K_per_cm3": 1.6e+21, "valence_top_at": "L", "distance_to_the_next_valence_band_eV": 0.07}, "structure": {"cell": {"a": 4.583, "c": 7.153}, "sites": [["Ba", "1a", 0, 0, 0], ["Ba", "1b", "1/3", "2/3", 0.4779], ["P", "1c", "2/3", "1/3", 0.217], ["F", "1a", 0, 0, 0.6343]], "relaxed_in": "r²SCAN+rVV10", "starting_structure": "a calculated one from the Alexandria database"}, "ground_state": {"method": "r²SCAN+rVV10", "program": "dft", "energy_above_hull_meV_per_atom": 118, "magnetic_order": "none"}, "notes_on_the_results": {"notes": ["Holes, whose edge lies at L: 3.62 mₑ in the ab plane and 150 along c, with a harmonic mean of 5.36. Their density-of-states mass, with all bands and valleys, is 16.2 mₑ. At the edge's own wavevector, the next band lies 0.19 eV lower. Among the states within 0.1 eV of the edge, that vertical distance falls to about 0.07 eV."]}, "run_times": {"this_property": ["r²SCAN+rVV10 single point with band energies, 4 runs (4 atoms, 100 k-points): from 6 s (bands at 24 k-points) to 14 s (bands at 281 k-points) on 4 vCPUs (AMD EPYC), summing to 40 s.", "r²SCAN+rVV10 single point with band energies, 2 runs (4 atoms, 100 k-points, bands at 320 k-points): 7 to 8 s each on 16 vCPUs (AMD EPYC).", "BoltzTraP2, band interpolation and Boltzmann transport (4 atoms, 4 bands, 570 irreducible k-points): 31 s on 4 vCPUs (AMD EPYC).", "Together these used 8.7 vCPU-minutes."]}}